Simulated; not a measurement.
{"formula": "Cs2Na12Te7", "space_group": "P-6", "property": "orbital make-up of the electronic states", "method": {"name": "r²SCAN+rVV10, with Löwdin's projections of the states", "program": "our DFT code", "known_error": "In our tests on 61 crystals, our DFT code and VASP agreed within 0.05 eV on a centre and 1 point on a share nine times in ten, but another choice of orbitals often changes a share by 10 to 60% of itself, and typically moves a centre by 0.1 eV, or by 0.3 for an early metal's d and 0.7 for a metal's p."}, "notes": ["Our DFT code projects the states on free atoms' orbitals, made orthogonal by Löwdin's method, and our own script averages over energy, so counts and shares are approximate.", "A shell's centre is the mean energy of the middle 80% of its filled states, over all its element's atoms, and its marks are the means around their 10% and 90% points. Its count includes its share of the bonds, so a formally empty shell has one too.", "Energies are from the valence-band top, and states are counted down to −17 eV. A shell may have gaps between its marks, so its centre is a mean and needn't be a level. Weight in a distant band can pull a mark far out, and the centre too.", "The shares of the highest filled and the lowest empty state are means over any states that are degenerate with them. Those within 0.3 eV can differ, since a flatter band nearby can outweigh that state.", "The empty d shell of Cs isn't projected on, so the other atoms' shares take in part of that weight.", "These states are calculated without spin–orbit coupling, which would split Cs 5p and Te 5p.", "The remaining notes are on the crystal's structure and ground state.", "The gap in r²SCAN+rVV10 is typically 20 to 30% too narrow, by our tests.", "With spin–orbit coupling a gap in r²SCAN+rVV10 is usually too narrow, so it needn't be nearer the real one than the gap without."], "caution": "Some of these results are doubtful; see the notes after them.", "values": {"filled_shells": {"Cs 5p": {"electrons_per_atom": 6.0, "centre_eV": -8.3, "lower_mark_eV": -8.7, "upper_mark_eV": -8.1}, "Te 5s": {"electrons_per_atom": 1.8, "centre_eV": -9.42, "lower_mark_eV": -9.7, "upper_mark_eV": -8.9}, "Te 5p": {"electrons_per_atom": 5.3, "centre_eV": -0.89, "lower_mark_eV": -1.8, "upper_mark_eV": -0.2}}, "shares_within_0.3_eV_of_the_valence_band_top_percent": {"Te 5p": 97, "the rest": 3}, "shares_within_0.3_eV_of_the_conduction_band_bottom_percent": {"Te 5s": 27, "Te 5p": 6, "the rest": 67}, "shares_of_the_highest_filled_state_percent": {"Te 5p": 98, "the rest": 2}, "shares_of_the_lowest_empty_state_percent": {"Te 5s": 30, "Te 5p": 1, "the rest": 70}}, "structure": {"cell": {"a": 12.511, "c": 4.924}, "sites": [["Cs", "1a", 0, 0, 0], ["Cs", "1d", "1/3", "2/3", 0.5], ["Na", "3j", 0.0962, 0.3957, 0], ["Na", "3j", 0.3903, 0.2101, 0], ["Na", "3k", 0.0519, 0.7692, 0.5], ["Na", "3k", 0.5526, 0.1192, 0.5], ["Te", "1e", "2/3", "1/3", 0], ["Te", "3j", 0.0749, 0.6333, 0], ["Te", "3k", 0.2659, 0.0437, 0.5]], "relaxed_in": "r²SCAN+rVV10", "starting_structure": "a calculated one from the Alexandria database"}, "ground_state": {"method": "r²SCAN+rVV10", "program": "our DFT code", "energy_above_hull_meV_per_atom": 0, "magnetic_order": "none"}, "notes_on_the_results": {"notes": ["The highest energy at which Cs 5p holds most of the states is −8.07 eV, and the next band begins 6.00 eV above that.", "The rest of the states lies in shells that aren't named, such as most elements' outer s, or in no orbital, as between the atoms. At the conduction-band bottom it is so large that the named shells are a poor description. Most metals' empty p shells aren't projected on, so their neighbours' counts and shares take in part of that weight."]}, "run_times": {"this_property": ["Our DFT code, r²SCAN+rVV10 single point with density of states (21 atoms, 45 k-points, 275-point k-mesh for the density of states): 95 s on 16 vCPUs (Intel Xeon)."]}}